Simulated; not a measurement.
{"formula": "K2Y2PuS6", "space_group": "C2/m", "property": "magnetic ordering temperature, exchange couplings and magnons", "method": {"name": "r²SCAN+rVV10 fit to collinear orders' energies, with a classical Monte Carlo", "program": "The DFT code and UppASD 6.0.2", "known_error": "Our tests had too few crystals with such spins to give its error."}, "notes": ["These values belong to the calculated collinear order, which may well not be the real one, and another order would have others.", "The couplings are from the energies of collinear orders, with the relaxed crystal held. 10 runs were made, in cells of up to 22 atoms. The k-meshes have 30 to 45 points. The order's distortion, which is averaged out of the structure, is left out of these runs too. It lowers the calculated order, so the model can understate that order's stability and its ordering temperature.", "The Curie–Weiss temperature is much rougher than an ordering temperature, and can have the wrong sign where couplings compete.", "With the same couplings, quantum spins S would have mean-field and Curie–Weiss temperatures (S + 1)/S times as large as these classical ones.", "The remaining notes are on the crystal's structure and ground state.", "A partly filled 5f shell has several states in r²SCAN, and a calculation can end in one that is up to 0.1 eV per atom above the lowest, with another gap and another ranking of the magnetic orders.", "r²SCAN puts the filled 5f levels of plutonium too high and the empty ones too low, so the real gap may be much wider than r²SCAN's.", "r²SCAN+rVV10 can choose the wrong magnetic order, or give one to a crystal that really has none."], "caution": "Some of these results are doubtful; see the notes after them.", "values": {"curie_temperature_K": null}, "structure": {"cell": {"a": 6.909, "b": 11.994, "c": 7.731, "beta": 107.62}, "sites": [["K", "4g", 0, 0.1686, 0], ["Y", "4h", 0, 0.3338, 0.5], ["Pu", "2c", 0, 0, 0.5], ["S", "4i", 0.259, 0, 0.3014], ["S", "8j", 0.2295, 0.1653, 0.6985]], "relaxed_in": "r²SCAN+rVV10", "starting_structure": "a calculated one from the Alexandria database"}, "ground_state": {"method": "r²SCAN+rVV10", "program": "dft", "energy_above_hull_meV_per_atom": 33, "magnetic_order": "ferromagnetic", "kind_of_order_is_decided_in_this_method": false}, "notes_on_the_results": {"notes": ["Because of the f moments of Pu, none of the figures below is given as a value.", "They are fitted to E = −Σ J e·e over pairs of unit vectors, so a positive J favours parallel spins. There are 4 couplings, out to 8.7 Å, which take in those of longer bonds. The fit misses the energies by 0.00 meV per spin, where those energies span 0.46 meV per spin. The spins are Pu 4.0 μB, by the orders' net moments. Spin–orbit coupling is left out, and the functional describes the f moments of Pu badly, so what follows may be far from the truth.", "The chief couplings in meV, each with the first atom's number of such neighbours: Pu–Pu +0.11 (4 at 6.92 Å), +0.08 (2 at 6.92 Å), +0.04 (2 at 7.73 Å), −0.03 (2 at 8.67 Å).", "All of one atom's couplings add up to: Pu +0.61 meV.", "Cooled in UppASD, the model ends in a spiral or canted state, under 0.01 meV per spin below this order. That gain is only 0.1% of the cooled state's energy. In that state the Pu–Pu pairs at 7.73 Å that are parallel in this order have a mean cosine of +0.83, and the Pu–Pu pairs at 8.67 Å that are parallel in this order have a mean cosine of +0.77. That is so near to this order that it counts as the same.", "In a classical Monte Carlo (UppASD) it orders at 1.4 K, against 2.3 K in mean field. In one direction the order has next to no stiffness, so the Monte Carlo's figure depends much on the shape of the sample that was simulated, and isn't given as a value. The Curie–Weiss temperature is +2.3 K for these classical spins.", "Magnons, by UppASD's linear spin-wave theory without anisotropy: their band is 0.51 meV wide, and some spins twist almost freely, at least in one direction, so no stiffness is given for the long waves.", "The remaining notes are on the crystal's structure and ground state.", "The ground state's moments on plutonium are the spins alone, without the orbital moments that spin–orbit coupling brings. The real moments on plutonium, and their order, may be quite different, or they may vanish.", "The magnetic order is undecided, since the lowest states are too close to rank with confidence.", "The gap depends on the order: in r²SCAN+rVV10 and on the same k-points, another state, with opposed spins and no net moment, has a gap that is 0.17 eV wider.", "A distortion to a lower symmetry strains the crystal by up to 0.4% and shifts atoms by up to 0.01 Å, which is averaged out in the structure that is given."]}, "run_times": {"this_property": ["r²SCAN+rVV10 single point, 10 runs (22 atoms, spin-polarised): from 62 s (30 k-points) to 10 min (45 k-points) on 16 vCPUs (Intel Xeon), summing to 38 min.", "UppASD, classical Heisenberg Monte Carlo temperature scan with the model's ground state and spin waves (2 spins and 10 couplings per cell, supercells of some thousands of spins): 25 s on 16 vCPUs (Intel Xeon).", "Together these used 10 vCPU-hours."]}}